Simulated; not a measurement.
{"formula": "HoTc2", "space_group": "P6_3/mmc", "property": "optical response and colour of a metal", "method": {"name": "r²SCAN", "program": "our DFT code", "known_error": "In our tests on 21 metals, its reflectance near 633 nm missed the measured one by 4 percentage points in the median, but by 19 to 28 in copper, TiN and AuAl₂, and in an earlier test by 38 in VN."}, "notes": ["The spectrum is that of independent particles, without local fields or spin–orbit coupling. The free electrons' damping isn't calculated, but taken as 0.1 eV. The transitions between bands are smeared by 0.1 eV, and their lifetimes, which would smooth peaks and dips, are left out.", "A reflectance is a flat surface's at normal incidence, and the colour is that of its mirror reflection in daylight. They and ε are means over polarisations. The film is free-standing and has that mean ε, and the sunlight is AM1.5G. The sphere is far smaller than the wavelength, and a value for a range is a mean over photon energy.", "The 4f electrons of Ho are held in the core, so every transition from or to them is missing.", "The lowest plasmon is taken as the first energy at which ε₁ rises through zero with an ε₂ under 2, or under 5 if that zero is sharp. The strongest peak of energy loss can lie far higher. Over 8 eV ε₁ often grazes zero, so the plasmon can be many eV wide, and another zero could have counted. Its energy hasn't been tested against measurement.", "The remaining notes are on the crystal's structure and ground state.", "Ho is calculated as trivalent, with its 4f electrons held in the core, so their moment and levels are left out. Its PAW file is pslibrary's, regenerated with an added f projector that was set by agreement with VASP."], "structure": {"cell": {"a": 5.324, "c": 8.825}, "sites": [["Ho", "4f", "1/3", "2/3", 0.063], ["Tc", "2a", 0, 0, 0], ["Tc", "6h", 0.8286, 0.6572, 0.25]], "relaxed_in": "r²SCAN", "starting_structure": "a calculated one from the Materials Project"}, "values": {"unscreened_plasma_energy_of_free_electrons_eV": 4.06, "least_unscreened_plasma_energy_over_polarisations_eV": 3.95, "polarisation_of_plasmon_and_onset": "none, as they are those of the mean ε", "lowest_plasmon_eV": 10.3, "interband_onset_eV": null, "reflectance_percent": {"450 nm": 62, "550 nm": 63, "633 nm": 65, "650 nm": 66}, "permittivity_at_633_nm": {"ε1": -8.1, "ε2": 30}, "interband_ε2": {"0.5 eV": 100, "0.75 eV": 85, "1 eV": 67, "1.25 eV": 49, "1.5 eV": 43, "2 eV": 29, "3 eV": 18, "5 eV": 8.1}, "plasmonic_quality_−ε1/ε2_at_633_nm": 0.27, "colour_CIELAB": {"L*": 83, "a*": 1, "b*": 1, "C*": 2}, "sunlight_absorbed_by_an_opaque_piece_percent": 32, "daylight_through_a_10_nm_film_percent": 15, "width_of_hyperbolic_range_eV": 0.0, "absorption_of_a_small_sphere_in_water_um2_per_um3": {"400 to 700 nm": 11, "700 to 1350 nm": 3.0}, "mean_interband_ε2_from_800_to_2500_nm": 66}, "ground_state": {"method": "r²SCAN", "program": "our DFT code", "energy_above_hull_meV_per_atom": 0, "magnetic_order_without_4f_moments": "none"}, "notes_on_the_results": {"notes": ["The free electrons' plasma energy is 4.06 eV (4.1 across c and 4.0 along c). With the transitions between bands, the lowest plasmon lies at 10.30 eV, where the mean ε₁ rises through zero and ε₂, with the free electrons' part, is 1.3.", "The mean ε₂ of the transitions between bands is already over 1 at 0.3 eV, the lowest energy that is looked at, so no onset is given. A clear window, in which it stays under 1 just above the plasmon, is looked for only where the plasmon lies under 5 eV.", "At 633 nm, depending on the polarisation, it reflects 66% across c and 62% along c, a contrast of 4 points.", "The absorption of a small sphere of it in water has no strong, clear peak between 0.5 and 5 eV, but rises to 59 μm² per μm³ by 5 eV. The sphere's plasmon needs ε₁ near −3.5 and a small ε₂.", "From 0.65 eV to 0.82 eV, ε₁ is negative for one polarisation and positive for another. But to count as hyperbolic it has to be larger in size than ε₂ in both, and no such range is 0.05 eV wide. Within that stretch it comes nearest at 0.72 eV, where ε is −18 + 92i across c and 2.5 + 92i along c."]}, "run_times": {"this_property": ["Our DFT code, r²SCAN single point with independent-particle optics (12 atoms, 320 k-points, 124 empty bands): 56 min on 4 vCPUs (AMD EPYC)."]}}